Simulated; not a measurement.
{"molecule": "Ru(C4H6)(CO)", "what": "The cross section and rate for the ionisation of (butadiene)(carbonyl)ruthenium by electrons, with its polarisability, in the gas", "formula": "C5H6ORu", "ligands": {"C4H6": "butadiene", "CO": "carbonyl"}, "about": "Each species is calculated as one molecule in vacuum, in its lowest form found. Molecules are chosen to fill series, and some have never been made.", "series": ["The ions of M(C4H6)(CO), in the gas", "The ions of Ru(CO)L (L neutral), in the gas", "The ions of Ru(C4H6)L (L neutral), in the gas", "The ions of Ru(C4H6)(CO)ₙ, in the gas"], "method": {"structure": "The lowest form found of the neutral, a singlet, from starts that the learned potential OrbMol-v2 proposed. It was relaxed in ωB97X-D3(BJ), in PySCF.", "cross_section": "The binary-encounter-Bethe (BEB) model of Kim and Rudd (Phys. Rev. A 50, 3954), a formula with no fitted constant, on the binding and kinetic energies of Hartree–Fock orbitals from PySCF 2.15.1. Those are in def2-TZVP. The level with the largest share (60%) of the orbital that ωB97X-D3(BJ)'s ion lacks is moved to ωB97M-V's vertical ionisation energy, as is any that lies above that, and the others keep Hartree–Fock's energies, which are often too deep. The rates depend strongly on those levels, so they're rougher than the peak. It's the total over all the ions that a collision gives, but leaves out excitation followed by autoionisation. Orbitals of like energies are listed together. Atoms beyond Ne have that basis uncontracted, and SBKJC core potentials, after Huo and Kim (Chem. Phys. Lett. 319, 576). Ionisation from those cores is left out.", "on_G₀W₀'s_levels": "The same sum, on ωB97X-D3(BJ)'s orbitals in that basis, with their binding energies from PySCF's G₀W₀ (density-fitted, by analytic continuation), and with no level moved. Each estimates a band of the photoelectron spectrum, without spin–orbit coupling, though beyond about 20 eV a real band often breaks up into satellites. Levels that DFT puts deeper than 40 eV only keep DFT's energies, and are marked so. A level's make-up is Löwdin's, in the free atoms' orbitals.", "dipole_and_polarisability": "ωB97M-V without its VV10 term, in PySCF, with all electrons in x2c-TZVPPall and diffuse functions. The polarisability is the electronic part alone, from the dipole in small static fields."}, "checks_against_measurements": ["On 1 measured peak cross section of a transition metal's compound, BEB on Hartree–Fock's levels is off by 0.30 Å² (2.0%), but that is too few to judge. BEB on G₀W₀'s levels is off by 9.7%.", "The rates, and the cross sections away from the peak, aren't checked.", "On 23 measured first photoelectron bands of transition metals' compounds (mostly closed shells), G₀W₀ is off by a mean of 0.25 eV (2.6%) and at most 0.7 eV, which passes the limit of 5% that was set beforehand. Their deeper levels aren't checked.", "On 16 measured polarisabilities (of hydrides, halides, three metallocenes and OsO4), ωB97M-V is off by a mean of 0.31 Å³ (3.6%), which passes the limit of 6% that was set beforehand, as do its trends. It had no case like this one, so this counts as unchecked."], "vertical_ionisation_energy_eV": {"ωB97M-V": 7.58, "PBE0-D3(BJ)": 7.58, "r²SCAN-D4": 7.59, "B2GP-PLYP-D3(BJ)": 7.73, "CCSD(T)": 7.68}, "Hartree–Fock_orbitals_[binding_eV,kinetic_eV,electrons]": [[8.8, 41.7, 2], [9.6, 56.6, 2], [10.0, 61.4, 2], [10.3, 37.9, 2], [10.4, 64.9, 2, "moved to the ionisation energy"], [12.2, 32.4, 2], [14.2, 34.9, 2], [14.3, 30.1, 2], [14.9, 32.7, 2], [16.2, 36.7, 2], [16.6, 51.8, 2], [16.8, 45.9, 2], [17.1, 51.2, 2], [18.4, 27.3, 2], [19.6, 33.9, 2], [21.2, 68.2, 2], [23.4, 36.0, 2], [26.2, 39.2, 2], [29.9, 39.9, 2], [40.1, 77.0, 2], [59.4, 59.5, 6], [86.7, 37.1, 2], [306.3, 436.0, 10], [561.2, 794.4, 2]], "BEB_cross_section_Å²": {"8 eV": 0.0623, "10 eV": 0.606, "12 eV": 1.77, "15 eV": 3.7, "20 eV": 7.31, "30 eV": 12.8, "50 eV": 17.4, "70 eV": 18.4, "100 eV": 18.1, "200 eV": 14.6, "500 eV": 8.75, "1000 eV": 5.34}, "its_peak": {"eV": 76, "Å²": 18.5}, "BEB_rate_coefficient_for_Maxwellian_electrons_m³_per_s": {"kT = 2 eV": {"value": 9e-16, "with_the_methods'_highest_and_lowest_ionisation_energies": [8.7e-16, 9e-16]}, "kT = 3 eV": {"value": 5.5e-15, "with_the_methods'_highest_and_lowest_ionisation_energies": [5.4e-15, 5.5e-15]}, "kT = 5 eV": {"value": 2.9e-14, "with_the_methods'_highest_and_lowest_ionisation_energies": [2.9e-14, 2.9e-14]}, "kT = 10 eV": {"value": 1.4e-13, "with_the_methods'_highest_and_lowest_ionisation_energies": [1.3e-13, 1.4e-13]}}, "on_G₀W₀'s_levels": {"G₀W₀_levels_[binding_eV,kinetic_eV,electrons,make-up]": [[7.8, 60.1, 4, "78% Ru 4d"], [8.3, 60.5, 2, "78% Ru 4d"], [9.0, 45.3, 2, "44% C 2p, 42% Ru 4d"], [10.1, 41.4, 2, "64% C 2p, 28% Ru 4d"], [11.5, 32.6, 2, "79% C 2p"], [13.1, 36.3, 2, "72% C 2p, 20% H 1s"], [13.4, 31.0, 2, "57% C 2p, 35% H 1s"], [13.9, 33.9, 2, "64% C 2p, 26% H 1s"], [14.6, 51.0, 6, "47% O 2p, 32% C 2p"], [15.1, 34.8, 2, "61% C 2p"], [16.9, 27.3, 2, "63% C 2p, 25% H 1s"], [17.8, 34.9, 2, "35% C 2p, 34% H 1s"], [17.9, 67.2, 2, "46% O 2p, 24% C 2s"], [20.7, 37.0, 2, "39% C 2s, 31% C 2p"], [22.8, 40.4, 2, "55% C 2s, 21% C 2p"], [25.6, 40.6, 2, "65% C 2s"], [33.5, 78.1, 2, "58% O 2s"], [52.3, 59.8, 6, "98% Ru 4p", "DFT's"], [75.7, 37.3, 2, "95% Ru 4s", "DFT's"], [280.4, 435.5, 10, "99% C 1s", "DFT's"], [524.2, 793.7, 2, "100% O 1s", "DFT's"]], "BEB_cross_section_Å²": {"8 eV": 0.0599, "10 eV": 1.05, "12 eV": 2.44, "15 eV": 4.8, "20 eV": 9.23, "30 eV": 15.4, "50 eV": 20.2, "70 eV": 21.2, "100 eV": 20.7, "200 eV": 16.5, "500 eV": 9.8, "1000 eV": 5.96}, "its_peak": {"eV": 74, "Å²": 21.2}, "BEB_rate_coefficient_for_Maxwellian_electrons_m³_per_s": {"kT = 2 eV": 1.3e-15, "kT = 3 eV": 7.4e-15, "kT = 5 eV": 3.8e-14, "kT = 10 eV": 1.7e-13}, "agreement": "Its first level, at 7.77 eV, is 2% above ωB97M-V's vertical ionisation energy without its spin–orbit shift. Its peak is 15% above that on Hartree–Fock's levels, and its rate at kT = 3 eV is 34% above theirs."}, "in_ωB97M-V": {"dipole_moment_D": 2.93, "mean_polarisability_Å³": 14.5}, "atoms_in_ωB97X-D3(BJ)_Å": "Ru 0.000 0.000 0.000; C 0.725 -1.495 -1.219; C 1.795 -0.519 -1.087; C 1.482 0.825 -1.340; C 0.112 1.138 -1.714; H 0.923 -2.485 -0.786; H 0.171 -1.558 -2.164; H 2.750 -0.768 -0.609; H 2.197 1.606 -1.055; H -0.167 2.199 -1.668; H -0.338 0.626 -2.575; C -1.818 -0.435 -0.066; O -2.892 -0.736 -0.354", "run_times": ["ωB97X-D3(BJ) relaxations of a neutral species, with its vibrations, and its single points in four functionals and with spin–orbit coupling, and its ions at that structure, its Hartree–Fock orbitals and its dipole in small fields, in PySCF (13 atoms): 960 s on 8 vCPUs (AMD EPYC).", "ωB97X-D3(BJ) single points of a neutral and its cation, with the neutral's Hartree–Fock orbitals and G0W0 levels, in PySCF (13 atoms): 82 s on 8 vCPUs (Intel Xeon)."]}